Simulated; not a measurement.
{"fragment": "CH3CH(CH3)OH", "formula": "C3H8O", "covered_by": "hfac*, 3 in the cell, or 1.9 a nm²", "abbreviations": {"hfac": "hexafluoroacetylacetonate, C5HO2F6"}, "face": "Ir(111)", "about": "Part of a network of reactions for the thermal atomic layer deposition of Ir on itself. The slab was cut from the crystal at rev-vdW-DF2's lattice (a = 3.859 Å), and is 11.1 Å thick, with its lowest 67% of atoms held. In rev-vdW-DF2's tests of this slab with Cl, CO and an adatom, a finer k-mesh than the energies' moved an energy of adsorption by up to 0.02 eV (1.0%), a wider cell (where the site was the same) by 0.05 eV (2.3%), and more held layers by 0.06 eV (2.9%), where the percentages are of those energies' mean size.", "method": "Plane-wave PAW DFT in our DFT code. rev-vdW-DF2 made the structures and vibrations, from starts that learned potentials proposed, and r²SCAN+rVV10, optB88-vdW and RPBE are single points on those structures. optB88-vdW is close kin to rev-vdW-DF2, so their agreement shows little. RPBE has no dispersion, so it binds large fragments too weakly, to the slab and to each other. A star marks what is adsorbed. Energies are electronic, with no zero-point energy unless they say so. PET-MAD ran with D3 dispersion. The slab is Ir150, with its lowest 100 atoms held, in a cell of 1.61 nm² by 30 Å, with a dipole correction. Its k-mesh is 2×2 shifted for structures and 3×3 shifted for energies, which are extrapolated from a Gaussian smearing of 0.2 eV. Each energy had a search for lower electronic states. rev-vdW-DF2's also tested for a magnet, and the other methods have spin only where it found one. In a bond or a structure the slab's atoms are marked (s) and the layer's (l), and z is from the slab's highest atom under the layer alone. Atoms count as bonded within 1.22 times the sum of their covalent radii plus 0.1 Å, and hollows of different stacking aren't told apart. Wavenumbers are with the slab held still, so by the reduced mass the stretch of a bond to one of its atoms is too low, by up to about half where that atom is much the lighter. The layer is held still too, so the stretch of a heavy atom's bond to one of its light atoms can be several times too low. The layer's copies are spectators, and whatever the equation names is added to them. Every structure has that same count, which stay whole on the slab but are arranged anew, and its energy is taken against the layer alone, as its own search arranged it, which needn't be the lowest way. What is added can squeeze the spectators into the rest of a small cell, which can cost more than on a wide face at this coverage. Only a metal atom that is added, bare or in a complex, may bond to spectators, and not if one of its ligands is their like. Any other bond to one counts as another species, and so as another step. Whether such a layer would form, or last at a process's temperature, isn't tested here.", "the_layer_alone_in_rev-vdW-DF2": {"copies_by_their_bonds": {"C to 1 Ir (×2); O to 1 Ir (×2)": 3}}, "known_errors": ["Against 9 binding energies of H, O and small molecules on Ru, Rh and Ir, derived from measurements, the mean absolute error was 0.33 eV (29% of the mean size) in rev-vdW-DF2, 0.49 (43%) in r²SCAN+rVV10, 0.33 (29%) in optB88-vdW and 0.29 (25%) in RPBE. In rev-vdW-DF2, all of them were too strong. RPBE's error is mostly that of NH₃ and two alkanes, which it binds too weakly or not at all. In rev-vdW-DF2, 7 differences between them of over 0.2 eV (0.61 on average) were 25% off, and 100% had the right sign. So rev-vdW-DF2 missed our pass mark (0.2 eV and 25%, with differences under 50% off and 85% right in sign). Trends between faces are barely tested. No measured case had a halogen, a precursor or a large ligand, or was on Mo or a compound.", "That check is of clean faces. Among spectators only two values were checked, water's binding among O on Ru and CO's barrier to burning among O on Rh (with 0.44 of a layer, against the measured 0.5), and the mean absolute error was 0.18 eV (20% of the mean size) in rev-vdW-DF2, 0.33 (37%) in r²SCAN+rVV10, 0.18 (21%) in optB88-vdW and 0.27 (30%) in RPBE. These are too few for a pass.", "A lower arrangement may exist. A fragment that is no step's reactant has seldom had such a start.", "Of 161 random states and tops on covered faces, a search twice as long from another seed found one lower by over 0.1 eV for 29 (18%), by 1.12 eV at most, and only a higher one for 25. It found one for 1 of the 2 that had none.", "In 14 random cases with no spin in the narrower cells, VASP's r²SCAN+rVV10 gave the saddles' heights over their two ends within 0.008 eV of this program's on average (1.0% of their mean size), and 0.04 eV at worst."], "search": "The learned potential PET-MAD relaxed 73 starts, and then 32 changes to the lowest. Another learned potential relaxed the lowest again. DFT relaxed 4 of the proposed structures.", "reaction": "CH3CH(CH3)OH(g) → CH3CH(CH3)OH*", "its_energy_eV": {"covered": {"rev-vdW-DF2": -1.0, "r²SCAN+rVV10": -1.37, "optB88-vdW": -1.16, "RPBE": 0.73, "range": "2.10 eV, 197% of their mean size (0.37 eV without RPBE)", "signs": "differ, but only by RPBE's"}, "clean": {"rev-vdW-DF2": -0.86, "r²SCAN+rVV10": -1.09, "optB88-vdW": -0.91, "RPBE": 0.03}}, "rise_from_the_clean_face_eV": {"rev-vdW-DF2": -0.14, "r²SCAN+rVV10": -0.29, "optB88-vdW": -0.24, "RPBE": 0.7, "range": "0.99 eV, 289% of their mean size (0.15 eV without RPBE)", "signs": "differ, but only by RPBE's"}, "in_rev-vdW-DF2": {"bonded": "O to 1 Ir", "bonded_on_the_clean_face": "O to 1 Ir", "bonds_to_the_slab_Å": {"O11–Ir(s)": [2.17]}, "own_bonds_Å": {"C1–C5": 1.51, "C5–C7": 1.52, "C5–O11": 1.49}, "bader_charge_e": 0.21, "bader_charges_e": {"C1": 0.02, "C5": 0.4, "C7": 0.02, "O11": -1.01}, "work_function_eV": {"the_layer_alone": 6.14, "with_it": 5.71}, "wavenumbers_cm-1": "69 104 125 156 173 224 240 281 381 446 511 726 762 872 907 917 1072 1102 1148 1270 1318 1339 1356 1369 1396 1422 1440 1448 2819 2954 2984 3003 3027 3034 3052 3279", "to_the_nearest_spectators_Å": ["H12–O(l) 1.85", "H6–F(l) 2.23", "H4–F(l) 2.36"], "structure_Å": "C1 0.00 0.00 3.26; H2 -0.34 -0.39 2.28; H3 0.50 -0.83 3.77; H4 -0.89 0.29 3.84; C5 0.98 1.14 3.10; H6 1.92 0.76 2.67; C7 1.23 1.90 4.39; H8 1.90 2.76 4.23; H9 0.28 2.26 4.81; H10 1.70 1.23 5.12; O11 0.46 2.12 2.11; H12 0.84 3.02 2.30; Ir(s) 0.59 1.91 -0.05; O(l) 1.53 4.68 1.87; F(l) 3.72 -0.38 3.34; F(l) -2.53 1.58 2.73"}, "notes": ["Some of the clean face's values are from a cell of another width."], "run_times": ["a search for a fragment's layers with the learned potential PET-MAD (234 atoms): 5,997 s on 16 vCPUs (AMD EPYC).", "anneals by molecular dynamics, and relaxations with a learned potential, and not DFT (192 atoms): 169 s on one shared H100.", "relaxations with a learned potential, and not DFT, 2 runs (192 to 204 atoms): 2 to 3 s each on one shared H100.", "rev-vdW-DF2 relaxation of a slab in our DFT code, 8 runs (192 to 204 atoms): 424 to 1,043 s each on 16 vCPUs (AMD EPYC, Intel Xeon).", "a run of our DFT code that needed more memory, 2 runs (192 atoms): 425 to 481 s each on 16 vCPUs (AMD EPYC).", "a run of our DFT code that needed more memory (192 atoms): 1,212 s on 32 vCPUs (AMD EPYC).", "rev-vdW-DF2 single point on a slab in our DFT code, with a search for lower electronic states (192 atoms): 1,584 s on 60 vCPUs (Intel Xeon).", "a search for a fragment's poses with the learned potential PET-MAD (162 atoms): 1,286 s on 16 vCPUs (Intel Xeon).", "a search for a fragment's poses among spectators with the learned potential PET-MAD (204 atoms): 1,410 s on 16 vCPUs (AMD EPYC).", "rev-vdW-DF2 single point on a slab in our DFT code, with a search for lower electronic states, 2 runs (192 to 204 atoms): 827 to 1,171 s each on 32 vCPUs (AMD EPYC).", "r²SCAN+rVV10 single point on a slab in our DFT code, with a search for lower electronic states (192 atoms): 1,039 s on 16 vCPUs (AMD EPYC).", "optB88-vdW single point on a slab in our DFT code, with a search for lower electronic states (192 atoms): 357 s on 16 vCPUs (AMD EPYC).", "RPBE single point on a slab in our DFT code, with a search for lower electronic states (192 atoms): 304 s on 16 vCPUs (AMD EPYC).", "rev-vdW-DF2 single point on a slab in our DFT code, with a search for lower electronic states (192 atoms): 203 s on 16 vCPUs (AMD EPYC).", "rev-vdW-DF2 force constants of an adsorbate by finite differences in our DFT code, 2 runs (204 atoms): 4,048 to 4,865 s each on 16 vCPUs (Intel Xeon).", "r²SCAN+rVV10 single point on a slab in our DFT code, with a search for lower electronic states (204 atoms): 430 s on 32 vCPUs (AMD EPYC).", "optB88-vdW single point on a slab in our DFT code, with a search for lower electronic states (204 atoms): 150 s on 32 vCPUs (AMD EPYC).", "RPBE single point on a slab in our DFT code, with a search for lower electronic states (204 atoms): 142 s on 32 vCPUs (AMD EPYC)."]}